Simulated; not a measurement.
{"step": "Zn(C2H5)* + H* → Zn* + C2H6*", "face": "W(110)", "about": "Part of a network of reactions for the thermal atomic layer deposition of W on itself. The slab was cut from the crystal at rev-vdW-DF2's lattice (a = 3.172 Å), and is 6.7 Å thick, with its lowest 50% of atoms held. In rev-vdW-DF2's tests of this slab with Cl, CO and an adatom, a finer k-mesh than the energies' moved an energy of adsorption by up to 0.04 eV (2.1%), a wider cell (where the site was the same) by 0.010 eV (0.5%), and more held layers by 0.02 eV (0.8%), where the percentages are of those energies' mean size.", "method": "Plane-wave PAW DFT in our DFT code. rev-vdW-DF2 made the structures and vibrations, from starts that learned potentials proposed, and r²SCAN+rVV10, optB88-vdW and RPBE are single points on those structures. optB88-vdW is close kin to rev-vdW-DF2, so their agreement shows little, and RPBE has no dispersion, so it binds large fragments too weakly. A star marks what is adsorbed. Each fragment is alone in its cell on a clean face, where a film that grows is crowded and rough. Energies are electronic, with no zero-point energy unless they say so. The slab is W64, with its lowest 32 atoms held, in a cell of 1.14 nm² by 25 Å, with a dipole correction. Its k-mesh is 3×3 for structures and 3×3 for energies, which are extrapolated from a Gaussian smearing of 0.2 eV. Each energy had a search for lower electronic states. rev-vdW-DF2's also tested for a magnet, and the other methods have spin only where it found one. Wavenumbers are with the slab held still, so by the reduced mass the stretch of a bond to one of its atoms is too low, by up to about half where that atom is much the lighter. Reactants and products are each at their lowest found, and apart, from runs that aren't among those timed here. Atoms count as bonded within 1.22 times the sum of their covalent radii plus 0.1 Å, and hollows of different stacking aren't told apart.", "search": "The learned potential PET-MAD began 18 scans and 40 guesses with the bonds half made, and refined the lowest, which it also tried at 24 other places. Another learned potential climbed from 32 copies of the lowest tops. DFT tried 2 of the lowest paths, and a lower one may exist. Moves between sites and conformers are taken to be faster than the step. One calculator jumped between all these structures, which is the likely cause of any warning on its trajectory's energy.", "known_errors": ["Against 15 barriers of small molecules on Ru, Rh, Ir and NiAl, derived from measurements (three are those of functionals that match molecular beams, one of them RPBE), the mean absolute error was 0.41 eV (46% of the mean size) in rev-vdW-DF2, 0.50 (55%) in r²SCAN+rVV10, 0.35 (39%) in optB88-vdW and 0.16 (18%) in RPBE. On average rev-vdW-DF2 put the 7 from the gas 0.56 eV (77%) too low, the 5 splittings on the surface 0.29 eV (31%) too low and the 3 recombinations 0.28 eV (22%) too high. In rev-vdW-DF2, 29 differences between them of over 0.2 eV (0.87 on average) were 58% off, and 86% had the right sign. So rev-vdW-DF2 missed our pass mark (0.2 eV and 25%, with differences under 50% off and 85% right in sign). RPBE met it. Trends between faces are barely tested. No measured case had a halogen, a precursor or a large ligand, or was on Mo or a silicide.", "In all 26 whole reactions that were checked against tabulated enthalpies (of metal halides, carbonyls and RuO₄), all four methods put the way from the gaseous precursor to the film too far uphill, by a mean 1.6 to 1.9 eV a molecule (47% to 57% of the mean size). Their spread doesn't show this error, and how it's shared among the steps is unknown.", "A random 162 steps were searched again on PET-MAD alone, about three times as hard and from another seed. In rev-vdW-DF2 its top was over 0.1 eV lower (about 14% of a typical barrier) in 24, and that much higher in 11. Only 10 of the lower ones were converged saddles that lead to the products, and those were at most 0.5 eV lower.", "As a test of the program alone, VASP made r²SCAN+rVV10 single points on the same structures for 1099 steps of smaller fragments without spin. Its barriers differed from our DFT code's by a mean 0.004 eV (0.6% of their mean size), and by at most 0.03."], "outcome": "The top is a saddle that was converged on DFT's forces, with a negative curvature along its mode. DFT relaxations from its two sides gave the structures before and after it. Those could stop at 0.05 eV/Å, so either may be a shelf and no true minimum.", "top_above_the_reactants_eV": {"r²SCAN+rVV10": 1.57, "optB88-vdW": 1.53, "RPBE": 1.73}, "reaction_energy_eV": {"rev-vdW-DF2": 0.08, "r²SCAN+rVV10": 0.24, "optB88-vdW": 0.04, "RPBE": 0.2, "range": "0.20 eV, 143% of their mean size (0.20 eV without RPBE)", "signs": "agree"}, "rates": {"about": "By transition-state theory, at kT/h over the highest in free energy of the top and the two sides, with no tunnelling, diffusion or count of equivalent paths. Where two fragments meet, a constant is per site, and is to be multiplied by both coverages. The adsorbate's atoms vibrate harmonically on a rigid slab, with imaginary modes and those under 50 cm⁻¹ raised to that, which understates the entropy of what is loosely bound.", "°C": [200, 300, 400], "forward": {"rev-vdW-DF2_zero_point_change_to_the_top_eV": -0.08, "rev-vdW-DF2_prefactor_over_the_top_at_300_°C_per_s": "4.8e+12", "log10_rate_constant_per_s": {"rev-vdW-DF2": [-2.3, 0.4, 2.3], "r²SCAN+rVV10": [-3.2, -0.4, 1.6], "optB88-vdW": [-2.8, -0.1, 1.9], "RPBE": [-5.0, -1.8, 0.4], "range": [2.7, 2.2, 1.9], "range_without_RPBE": [0.9, 0.8, 0.7]}}, "backward": {"rev-vdW-DF2_zero_point_change_to_the_top_eV": -0.18, "rev-vdW-DF2_prefactor_over_the_top_at_300_°C_per_s": "7.9e+11", "log10_rate_constant_per_s": {"rev-vdW-DF2": [-1.1, 1.2, 2.8], "r²SCAN+rVV10": [-0.3, 1.9, 3.4], "optB88-vdW": [-2.1, 0.4, 2.1], "RPBE": [-2.5, 0.0, 1.8], "range": [2.2, 1.9, 1.6], "range_without_RPBE": [1.8, 1.5, 1.3]}}}, "in_rev-vdW-DF2": {"apart": {"Zn(C2H5)*": "Zn to 3 W", "H*": "H to 3 W", "Zn*": "Zn to 4 W", "C2H6*": "no bond to the slab"}, "along_the_path": {"before": {"eV_against_the_top_on_the_structures_mesh": -1.42, "parting_Zn1–C2_Å": 1.97, "forming_C2–H9_Å": 3.85, "bonded": "Zn to 3 W; H to 3 W"}, "top": {"eV_against_the_top_on_the_structures_mesh": 0.0, "parting_Zn1–C2_Å": 2.25, "forming_C2–H9_Å": 1.61, "bonded": "Zn to 3 W; H to 1 W"}, "after": {"eV_against_the_top_on_the_structures_mesh": -1.37, "parting_Zn1–C2_Å": 3.9, "forming_C2–H9_Å": 1.1, "bonded": "Zn to 4 W"}}, "at_the_top": {"bonds_to_the_slab_Å": {"Zn1–W(s)": [2.68, 2.68, 2.71], "H9–W(s)": [2.14]}, "own_bonds_Å": {"Zn1–C2": 2.25, "C2–H3": 1.11, "C2–H4": 1.1, "C2–C5": 1.51, "C5–H6": 1.1, "C5–H7": 1.1, "C5–H8": 1.11, "Zn1–H9": 1.91}, "bader_charge_e": -0.15, "bader_charges_e": {"Zn1": 0.16, "C2": -0.24, "H3": 0.01, "H4": 0.02, "C5": 0.04, "H6": 0.01, "H7": 0.01, "H8": -0.02, "H9": -0.14}, "work_function_eV": {"clean": 5.02, "with_it": 4.41}, "d_band_centre_of_the_bonded_atoms_when_clean_eV": 0.0, "largest_move_of_a_slab_atom_Å": 0.06, "wavenumbers_cm-1": "1282i 37 39 56 97 112 157 191 216 301 545 718 841 942 985 1051 1138 1198 1353 1380 1406 1424 2855 2875 2950 2985 3005", "structure_Å": "Zn1 0.00 0.00 2.07; C2 1.85 0.00 3.35; H3 1.04 0.03 4.11; H4 2.29 -1.01 3.37; C5 2.84 1.12 3.56; H6 2.36 2.11 3.50; H7 3.33 1.03 4.54; H8 3.64 1.10 2.79; H9 1.88 -0.01 1.74; W(s) -1.49 1.04 0.05; W(s) -0.60 -1.59 -0.01; W(s) 1.31 1.08 -0.01"}}, "run_times": ["a search for a fragment's poses with the learned potential PET-MAD (72 atoms): 353 s on 16 vCPUs (AMD EPYC).", "a search for a step's saddles with the learned potential PET-MAD (73 atoms): 1,266 s on 16 vCPUs (Intel Xeon).", "rev-vdW-DF2 search for a saddle and its ends in our DFT code, with the learned potential PET-MAD choosing the steps, 2 runs (73 atoms): 1,140 to 2,674 s each on 16 vCPUs (AMD EPYC).", "rev-vdW-DF2 relaxation of a slab in our DFT code (64 atoms): 78 s on 16 vCPUs (Intel Xeon).", "rev-vdW-DF2 single point on a slab in our DFT code, with a search for lower electronic states, 3 runs (64 to 73 atoms): 122 to 614 s each on 16 vCPUs (AMD EPYC, Intel Xeon).", "r²SCAN+rVV10 single point on a slab in our DFT code, with a search for lower electronic states, 2 runs (64 to 73 atoms): 146 to 151 s each on 16 vCPUs (AMD EPYC).", "optB88-vdW single point on a slab in our DFT code, with a search for lower electronic states, 2 runs (64 to 73 atoms): 45 to 184 s each on 16 vCPUs (AMD EPYC, Intel Xeon).", "RPBE single point on a slab in our DFT code, with a search for lower electronic states, 2 runs (64 to 73 atoms): 29 to 95 s each on 16 vCPUs (AMD EPYC, Intel Xeon).", "searches for saddles and their ends with a learned potential, and not DFT (73 atoms): 25 s on one shared H100.", "rev-vdW-DF2 force constants of an adsorbate by finite differences in our DFT code, 2 runs (73 atoms): 742 to 1,023 s each on 16 vCPUs (AMD EPYC)."]}